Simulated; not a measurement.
{"formula": "VRhPt2", "space_group": "Ama2", "property": "Bader charges", "method": {"name": "r²SCAN, with Bader's analysis of the density", "program": "our DFT code", "known_error": "In our tests on over 100 crystals, our DFT code's and VASP's mean charges of an element differed by 0.01 e in the median, and by about 0.3 e at most, in perchlorates, where our DFT code's match a calculation with all the electrons."}, "notes": ["Sites are numbered by element in the order of the structure's list, and are given only where an element's atoms differ by 0.05 e or more.", "A Bader charge is not an oxidation state: in a salt it's usually smaller, and in an alloy it also counts how the atoms share the space.", "Our own script averages the atoms' charges, and gives any maximum of the density on a bond between two like atoms of a non-metal or metalloid to those atoms.", "Electrons between the atoms, as in an electride, count as an atom's unless the density has a maximum there.", "The values leave out spin–orbit coupling.", "The remaining notes are on the crystal's structure and ground state.", "r²SCAN can give a metal moments that are too large, or that the real one lacks, and can choose the wrong order."], "values": {"mean_charges_e": {"V": 1.39, "Rh": -0.23, "Pt": -0.58}, "charges_of_unlike_sites_e": {"Pt1": -0.61, "Pt2": -0.55}, "mean_basin_volumes_Å3": {"V": 9.0, "Rh": 14.7, "Pt": 16.7}}, "structure": {"cell": {"a": 4.396, "b": 9.459, "c": 5.497}, "sites": [["V", "4b", 0.25, 0.1636, 0], ["Rh", "4b", 0.25, 0.418, 0.2559], ["Pt", "4b", 0.25, 0.1679, 0.5073], ["Pt", "4b", 0.25, 0.414, 0.749]], "relaxed_in": "r²SCAN", "starting_structure": "a calculated one from the Open Quantum Materials Database"}, "ground_state": {"method": "r²SCAN", "program": "our DFT code", "energy_above_hull_meV_per_atom": 14, "magnetic_order": "ferrimagnetic"}, "run_times": {"this_property": ["Our DFT code, r²SCAN single point with Bader charges (8 atoms, 768 k-points, spin-polarised): 93 s on 16 vCPUs (Intel Xeon)."]}}